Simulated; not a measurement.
{"formula": "Rb2Ce2CdSe6", "space_group": "C2/m", "property": "Bader charges", "method": {"name": "r²SCAN+rVV10, with Bader's analysis of the density", "program": "our DFT code", "known_error": "In our tests on over 100 crystals, our DFT code's and VASP's mean charges of an element differed by 0.01 e in the median, and by about 0.3 e at most, in perchlorates, where our DFT code's match a calculation with all the electrons."}, "notes": ["A Bader charge is not an oxidation state: in a salt it's usually smaller, and in an alloy it also counts how the atoms share the space.", "Our own script averages the atoms' charges, and gives any maximum of the density on a bond between two like atoms of a non-metal or metalloid to those atoms.", "The remaining notes are on the crystal's structure and ground state.", "r²SCAN leaves the 4f electron of trivalent Ce at the Fermi level, which can make an insulator a metal. A partly filled 4f shell has several states in r²SCAN, and a calculation can end in one that is up to 0.1 eV per atom above the lowest.", "The gap in r²SCAN+rVV10 is typically 20 to 30% too narrow, by our tests."], "caution": "The crystal's structure or ground state is in some doubt; see the notes after the results.", "values": {"mean_charges_e": {"Rb": 0.81, "Ce": 1.86, "Cd": 0.91, "Se": -1.04}, "mean_basin_volumes_Å3": {"Rb": 29.4, "Ce": 19.4, "Cd": 18.9, "Se": 38.2}}, "structure": {"cell": {"a": 7.183, "b": 12.493, "c": 8.389, "beta": 106.04}, "sites": [["Rb", "4g", 0, 0.1628, 0], ["Ce", "4h", 0, 0.3336, 0.5], ["Cd", "2c", 0, 0, 0.5], ["Se", "4i", 0.2715, 0, 0.3069], ["Se", "8j", 0.2327, 0.1696, 0.6952]], "relaxed_in": "r²SCAN+rVV10", "starting_structure": "a calculated one from the Alexandria database"}, "ground_state": {"method": "r²SCAN+rVV10", "program": "our DFT code", "energy_above_hull_meV_per_atom": 79, "magnetic_order": "none"}, "notes_on_the_results": {"notes": ["The basins leave out 4% of the cell, where the density is under 0.001 electrons per bohr³.", "The remaining notes are on the crystal's structure and ground state.", "Its Ce comes out tetravalent, with no moment, which is doubtful in a compound without N, O, F or Cl: in our tests Ce was trivalent in all 30 such compounds that had a gap and a measured structure, though most of their formulas ask for that. So the real crystal, if it exists, may have moments on Ce, and then a narrower gap or none, whatever the method's usual error."]}, "run_times": {"this_property": ["Our DFT code, r²SCAN+rVV10 single point with Bader charges (11 atoms, 108 k-points): 39 s on 16 vCPUs (Intel Xeon)."]}}